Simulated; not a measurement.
{"formula": "Sn4Te3Se", "space_group": "Cmmm", "property": "Seebeck coefficient against doping and temperature", "of": {"carriers": "electrons"}, "method": {"name": "Boltzmann equation at a constant relaxation time, on HSE06's bands with spin–orbit coupling, as our own script fitted them to its levels and r²SCAN's", "program": "The DFT code and BoltzTraP2 26.3.1", "known_error": "In our tests on five undoped semimetals at 300 K, it had the wrong sign in two, and missed the measured coefficients by 8 to 79 μV/K, while it gave another, Fe₂VAl, a false gap of about 1 eV. In later tests with the DFT code on ScAs and WSi₂, whose bands overlap by over 1 eV, it had the right signs, and missed their small coefficients by up to 7 μV/K. Our only test on a doped crystal whose bands overlap by over 0.1 eV in r²SCAN was Cu₃SbSe₄, which is really a semiconductor, and there it missed measured coefficients by up to 370 μV/K."}, "notes": ["BoltzTraP2 interpolated the bands from 609 k-points that symmetry leaves distinct, and misses further points near the edges by about 5 meV.", "Each mass is that of one parabolic band with as many electrons and the same conductivity or Seebeck coefficient. Those are of the electrons alone, and count the undoped crystal's own among them.", "The values without an axis are for grains of all orientations side by side.", "While one sign of carrier conducts, the coefficient depends on how the relaxation time changes with energy, and not on its length. The second set of values has scattering in proportion to the density of states, which in doped crystals missed measurements by more, nearly always falling short, and sometimes had the wrong sign. Among undoped semimetals it had the measured sign in CoSi, NbP, NbAs, TaAs and ScAs, but on r²SCAN's bands not in Fe₂VAl.", "Doping only moves the Fermi level in the static crystal's bands, which is crude at 10²¹ per cm³. Phonon drag and polarons are left out, and whether the crystal can be so doped or so heated isn't calculated."], "caution": "Some of these results are doubtful; see the notes after them.", "values": {"net_doping_per_cm3": [1e+18, 1e+19, 1e+20, 1e+21], "seebeck_coefficient_microvolt_per_K": {"300 K": [-36, -95, -55, -36], "600 K": [0, -52, -110, -72], "900 K": [37, 5, -134, -105]}, "seebeck_coefficient_with_scattering_by_density_of_states_microvolt_per_K": {"300 K": [58, 73, -21, 6], "600 K": [31, 41, 1, 7], "900 K": [24, 27, 22, 4]}, "seebeck_coefficient_by_axis_microvolt_per_K": {"a": {"300 K": [-31, -84, -55, -36], "600 K": [11, -38, -109, -72], "900 K": [46, 16, -130, -105]}, "b": {"300 K": [-79, -127, -55, -32], "600 K": [-43, -96, -109, -68], "900 K": [9, -25, -138, -101]}, "c": {"300 K": [-10, -78, -57, -39], "600 K": [22, -28, -113, -76], "900 K": [51, 21, -133, -109]}}, "conductivity_over_relaxation_time_1e18_per_ohm_m_s": {"300 K": [2.6, 3.4, 14, 92], "600 K": [4.7, 5.0, 14, 90], "900 K": [8.6, 8.6, 14, 86]}, "conductivity_over_relaxation_time_by_axis_1e18_per_ohm_m_s": {"a": {"300 K": [2.9, 3.7, 13, 93], "600 K": [5.2, 5.3, 13, 90], "900 K": [9.2, 9.0, 14, 87]}, "b": {"300 K": [2.1, 3.2, 16, 86], "600 K": [3.9, 4.5, 15, 85], "900 K": [7.6, 7.7, 14, 82]}, "c": {"300 K": [2.8, 3.3, 13, 96], "600 K": [5.1, 5.2, 13, 94], "900 K": [9.2, 9.0, 14, 91]}}, "undoped_seebeck_coefficient_microvolt_per_K": {"300 K": -24, "600 K": 6, "900 K": 40}, "undoped_seebeck_coefficient_with_scattering_by_density_of_states_microvolt_per_K": {"300 K": 54, "600 K": 30, "900 K": 24}, "undoped_seebeck_coefficient_by_axis_microvolt_per_K": {"a": {"300 K": -19, "600 K": 17, "900 K": 49}, "b": {"300 K": -67, "600 K": -36, "900 K": 13}, "c": {"300 K": 1, "600 K": 27, "900 K": 54}}, "undoped_conductivity_over_relaxation_time_1e18_per_ohm_m_s": {"300 K": 2.5, "600 K": 4.7, "900 K": 8.7}, "undoped_conductivity_over_relaxation_time_by_axis_1e18_per_ohm_m_s": {"a": {"300 K": 2.8, "600 K": 5.2, "900 K": 9.2}, "b": {"300 K": 2.0, "600 K": 3.9, "900 K": 7.6}, "c": {"300 K": 2.8, "600 K": 5.2, "900 K": 9.2}}, "undoped_carriers_of_each_sign_per_cm3": {"300 K": 3.8e+18, "600 K": 1e+19, "900 K": 2.4e+19}, "fermi_level_above_the_conduction_band_bottom_eV": {"300 K": [-0.02, 0.02, 0.14, 0.47], "600 K": [-0.04, -0.02, 0.12, 0.45], "900 K": [-0.06, -0.04, 0.09, 0.42]}, "conductivity_mass_in_electron_masses": {"300 K": [0.13, 0.14, 0.2, 0.31], "600 K": [0.17, 0.18, 0.21, 0.31], "900 K": [0.21, 0.21, 0.23, 0.33]}, "seebeck_mass_in_electron_masses": {"300 K": [0.47, 0.46, 0.41, 1.2], "600 K": [0.45, 0.45, 0.49, 1.2], "900 K": [0.53, 0.54, 0.6, 1.3]}, "highest_power_factor_over_relaxation_time_1e10_W_per_m_K2_s": {"300 K": 12, "600 K": 47, "900 K": 96}, "doping_at_that_power_factor_per_cm3": {"300 K": 1e+21, "600 K": 1e+21, "900 K": 1e+21}, "seebeck_coefficient_at_that_power_factor_microvolt_per_K": {"300 K": -36, "600 K": -72, "900 K": -105}, "with_a_coefficient_of_at_least_100_microvolt_per_K": {"highest_power_factor_over_relaxation_time_1e10_W_per_m_K2_s": {"300 K": 5.3, "600 K": 19}, "doping_at_that_power_factor_per_cm3": {"300 K": 2e+19, "600 K": 2e+20}, "seebeck_coefficient_at_that_power_factor_microvolt_per_K": {"300 K": -100, "600 K": -100}}, "overlap_of_these_bands_eV": 0.07}, "structure": {"cell": {"a": 8.828, "b": 12.493, "c": 4.419}, "sites": [["Sn", "4g", 0.239, 0, 0], ["Sn", "4j", 0, 0.2441, 0.5], ["Te", "2c", 0.5, 0, 0.5], ["Te", "4e", 0.25, 0.25, 0], ["Se", "2d", 0, 0, 0.5]], "relaxed_in": "r²SCAN+rVV10", "starting_structure": "a calculated one from the Alexandria database"}, "ground_state": {"method": "r²SCAN+rVV10", "program": "dft", "energy_above_hull_meV_per_atom": 23, "magnetic_order": "none"}, "notes_on_the_results": {"notes": ["The bands are r²SCAN's, corrected by a fit to HSE06's own levels at 50 k-points. Near the edges the fit misses a point that is left out of it by about 17 meV, on average.", "The bands have an overlap of 0.07 eV, against an overlap of 0.12 eV in r²SCAN with spin–orbit coupling. A narrow gap or an overlap can change much with the method, and these results with it. HSE06 was made self-consistent on a thin k-mesh, which can widen a narrow gap by about 0.05 eV.", "Within 0.3 eV of their bottom, the conduction bands have minima at a point near k = (0.08, 0.98, 0.5) (2 valleys) and at a point near k = (0.07, 0, 0.04) (one valley, 0.02 eV higher). Here k is in the reciprocal axes of the conventional cell. Near the conduction band's bottom the fit misses one of HSE06's own levels by 39 meV, so a valley there may be only the fit's, and the electrons' masses and coefficients may be well off. Valleys with a barrier of under 15 meV between them count as one.", "If the real crystal has a gap, even HSE06 may leave it too narrow or closed, since the structure was relaxed without one, which can move the bonds that set it.", "The undoped crystal's own electrons and holes change the coefficient by 10 μV/K or more up to 10¹⁹ per cm³ at 300 K, up to 10²⁰ at 600 K and up to 10²⁰ at 900 K, and the second set's often at heavier doping and lower temperature too. Those values, of which some even have their sign reversed, hang on the overlap, and on giving electrons and holes the same relaxation time.", "The undoped values hang on the overlap, and the coefficient above all on the assumption that electrons and holes have the same relaxation time. At 300 K the two sets disagree even in its sign, so the bands alone don't settle it.", "The highest power factor is sought among the dopings of 10¹⁷ to 10²¹ per cm³ that give the coefficient the carriers' own sign, and leave the Fermi level within 0.5 eV of the overlap. At 300, 600 and 900 K it is still rising at one of those limits. At 300 and 600 K its coefficient is under 100 μV/K in size, so the carriers' own conduction of heat would leave a poor thermoelectric.", "The remaining notes are on the crystal's structure and ground state.", "The ground state's bands, in r²SCAN+rVV10, touch or overlap only slightly, and that functional can close a real gap."]}, "run_times": {"this_property": ["r²SCAN single point, 2 runs (8 atoms): 4 s (45 k-points) and 14 s (384 k-points) on 4 vCPUs (AMD EPYC).", "r²SCAN single point with band energies, 2 runs (8 atoms, 225 k-points): 9 s (bands at 166 k-points) and 21 s (bands at 519 k-points) on 16 vCPUs.", "r²SCAN single point with band energies, 2 runs (8 atoms, 225 k-points): 11 s (bands at 32 k-points) and 17 s (bands at 10 k-points) on 4 vCPUs.", "r²SCAN+SOC single point with band energies, 11 runs (8 atoms, 240 k-points): from 15 s (bands at 14 k-points) to 82 s (bands at 85 k-points) on 16 vCPUs, summing to 6.8 min.", "Gaussian-process model of a hybrid's correction to the bands, 4 runs: 2 s each on 4 vCPUs (AMD EPYC), summing to 8 s.", "HSE06+SOC single point with band energies, 3 runs (8 atoms, 16 k-points, light settings): from 77 s (bands at 12 k-points) to 2.3 min (bands at 18 k-points) on 16 vCPUs, summing to 4.9 min.", "BoltzTraP2, band interpolation and Boltzmann transport (8 atoms, 9 bands, 609 irreducible k-points): 16 s on 4 vCPUs (AMD EPYC).", "BoltzTraP2, band interpolation and search for valleys (8 atoms, 9 bands, 609 irreducible k-points): 15 s on 4 vCPUs (AMD EPYC).", "Together these used 3.3 vCPU-hours."]}}